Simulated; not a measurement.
{"formula": "C7H9NO2", "space_group": "P-1", "property": "orbital make-up of the electronic states", "method": {"name": "r²SCAN+rVV10, with Löwdin's projections of the states", "program": "our DFT code", "known_error": "In our tests on 61 crystals, our DFT code and VASP agreed within 0.05 eV on a centre and 1 point on a share nine times in ten, but another choice of orbitals often changes a share by 10 to 60% of itself, and typically moves a centre by 0.1 eV, or by 0.3 for an early metal's d and 0.7 for a metal's p."}, "notes": ["Our DFT code projects the states on free atoms' orbitals, made orthogonal by Löwdin's method, and our own script averages over energy, so counts and shares are approximate.", "A shell's centre is the mean energy of the middle 80% of its filled states, over all its element's atoms, and its marks are the means around their 10% and 90% points. Its count includes its share of the bonds, so a formally empty shell has one too.", "What a shell has below the lowest energy that is counted, as in the 2s bands of N, O and F, is left out, so its count can be short.", "Energies are from the valence-band top, and states are counted down to −12 eV. A shell may have gaps between its marks, so its centre is a mean and needn't be a level. Weight in a distant band can pull a mark far out, and the centre too.", "The shares of the highest filled and the lowest empty state are means over any states that are degenerate with them. Those within 0.3 eV can differ, since a flatter band nearby can outweigh that state.", "The rest of the states lies in shells that aren't named, such as most elements' outer s, or in no orbital, as between the atoms.", "The remaining notes are on the crystal's structure and ground state.", "In a crystal of molecules, the gap in r²SCAN+rVV10 was typically 35 to 45% narrower than by G₀W₀ in our tests."], "structure": {"cell": {"a": 6.735, "b": 6.958, "c": 7.304, "alpha": 79.25, "beta": 79.58, "gamma": 67.28}, "sites": [["C", "2i", 0.0086, 0.4115, 0.2722], ["C", "2i", 0.2505, 0.3175, 0.2279], ["C", "2i", 0.3114, 0.8389, 0.8711], ["C", "2i", 0.3854, 0.7856, 0.2094], ["C", "2i", 0.3864, 0.2564, 0.3676], ["C", "2i", 0.3905, 0.8238, 0.6831], ["C", "2i", 0.4574, 0.7741, 1.0026], ["H", "2i", 0.0378, 0.6238, 0.5774], ["H", "2i", 0.0665, 0.6574, 0.8048], ["H", "2i", 0.0909, 0.7807, 0.24], ["H", "2i", 0.1601, 0.3342, 0.8839], ["H", "2i", 0.1389, 0.9011, 0.9152], ["H", "2i", 0.2784, 0.8744, 0.5785], ["H", "2i", 0.3155, 0.2709, 0.5125], ["H", "2i", 0.4547, 0.6266, 0.2846], ["H", "2i", 0.4583, 0.8819, 0.2549], ["O", "2i", 0.0672, 0.3662, 0.7808], ["O", "2i", 0.16, 0.876, 0.2574], ["N", "2i", 0.3278, 0.3014, 0.0467]], "relaxed_in": "r²SCAN+rVV10", "starting_structure": "a measured one from the Crystallography Open Database"}, "values": {"filled_shells": {"C 2p": {"electrons_per_atom": 2.8, "centre_eV": -4.55, "lower_mark_eV": -8.8, "upper_mark_eV": -0.7}, "H 1s": {"electrons_per_atom": 0.6, "centre_eV": -5.22, "lower_mark_eV": -9.7, "upper_mark_eV": -1.5}, "O 2p": {"electrons_per_atom": 4.7, "centre_eV": -3.15, "lower_mark_eV": -7.5, "upper_mark_eV": -0.4}, "N 2p": {"electrons_per_atom": 3.6, "centre_eV": -3.46, "lower_mark_eV": -9.0, "upper_mark_eV": -0.5}}, "shares_within_0.3_eV_of_the_valence_band_top_percent": {"C 2p": 45, "O 2p": 32, "N 2p": 12, "H 1s": 7, "the rest": 4}, "shares_within_0.3_eV_of_the_conduction_band_bottom_percent": {"C 2p": 67, "N 2p": 23, "H 1s": 3, "O 2p": 1, "the rest": 6}, "shares_of_the_highest_filled_state_percent": {"C 2p": 66, "O 2p": 19, "H 1s": 7, "N 2p": 6, "the rest": 2}, "shares_of_the_lowest_empty_state_percent": {"C 2p": 70, "N 2p": 21, "H 1s": 2, "O 2p": 1, "the rest": 6}}, "ground_state": {"method": "r²SCAN+rVV10", "program": "our DFT code", "energy_above_hull_meV_per_atom": 190, "magnetic_order": "none"}, "notes_on_the_results": {"notes": ["The remaining notes are on the crystal's structure and ground state.", "Its volume ends 8% smaller than in the measured structure from which it began. The calculation leaves out thermal and zero-point expansion."]}, "run_times": {"this_property": ["Our DFT code, r²SCAN+rVV10 single point with density of states (38 atoms, 4×4×4 k-mesh, 648-point k-mesh for the density of states): 43 s on 16 vCPUs (AMD EPYC)."]}}